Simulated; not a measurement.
{"step": "H2O* + F* → HF* + OH*", "covered_by": "F*, 12 in the cell, or 11.8 a nm²", "face": "Ru(0001)", "about": "Part of a network of reactions for the thermal atomic layer deposition of Ru on itself. The slab was cut from the crystal at rev-vdW-DF2's lattice (a = 2.711, c = 4.276 Å), and is 6.4 Å thick, with its lowest 50% of atoms held. In rev-vdW-DF2's tests of this slab with Cl, CO and an adatom, a finer k-mesh than the energies' moved an energy of adsorption by up to 0.01 eV (0.5%), a wider cell (where the site was the same) by 0.01 eV (0.6%), and more held layers by 0.07 eV (3.3%), where the percentages are of those energies' mean size.", "method": "Plane-wave PAW DFT in our DFT code. rev-vdW-DF2 made the structures and vibrations, from starts that learned potentials proposed, and r²SCAN+rVV10, optB88-vdW and RPBE are single points on those structures. optB88-vdW is close kin to rev-vdW-DF2, so their agreement shows little. RPBE has no dispersion, so it binds large fragments too weakly, to the slab and to each other. A star marks what is adsorbed. Energies are electronic, with no zero-point energy unless they say so. PET-MAD ran with D3 dispersion. The slab is Ru64, with its lowest 32 atoms held, in a cell of 1.02 nm² by 22.5 Å, with a dipole correction. Its k-mesh is 2×2 shifted for structures and 3×3 shifted for energies, which are extrapolated from a Gaussian smearing of 0.2 eV. Each energy had a search for lower electronic states. rev-vdW-DF2's also tested for a magnet, and the other methods have spin only where it found one. In a bond or a structure the slab's atoms are marked (s) and the layer's (l), and z is from the slab's highest atom under the layer alone. Atoms count as bonded within 1.22 times the sum of their covalent radii plus 0.1 Å, and hollows of different stacking aren't told apart. Wavenumbers are with the slab held still, so by the reduced mass the stretch of a bond to one of its atoms is too low, by up to about half where that atom is much the lighter. The layer is held still too, so the stretch of a heavy atom's bond to one of its light atoms can be several times too low. The layer's copies are spectators, and whatever the equation names is added to them. Every structure has that same count, which stay whole on the slab but are arranged anew, and its energy is taken against the layer alone, as its own search arranged it, which needn't be the lowest way. What is added can squeeze the spectators into the rest of a small cell, which can cost more than on a wide face at this coverage. Only a metal atom that is added, bare or in a complex, may bond to spectators, and not if one of its ligands is their like. Any other bond to one counts as another species, and so as another step. Whether such a layer would form, or last at a process's temperature, isn't tested here. Each reactant and product is at its lowest found, in a cell of its own with the whole layer.", "the_layer_alone_in_rev-vdW-DF2": {"copies_by_their_bonds": {"F to 3 Ru": 8, "F to 1 Ru": 4}}, "search": "The learned potential PET-MAD began 18 scans and 40 guesses with the bonds half made, tried tops in 64 further arrangements of the spectators, and refined the lowest. DFT tried 2 of its lowest paths, and a lower one may exist. Moves between sites, of the spectators too, are taken to be faster than the step.", "known_errors": ["Against 15 barriers of small molecules on Ru, Rh, Ir and NiAl, derived from measurements (three are those of functionals that match molecular beams, one of them RPBE), the mean absolute error was 0.41 eV (46% of the mean size) in rev-vdW-DF2, 0.50 (55%) in r²SCAN+rVV10, 0.35 (39%) in optB88-vdW and 0.16 (18%) in RPBE. On average rev-vdW-DF2 put the 7 from the gas 0.56 eV (77%) too low, the 5 splittings on the surface 0.29 eV (31%) too low and the 3 recombinations 0.28 eV (22%) too high. In rev-vdW-DF2, 29 differences between them of over 0.2 eV (0.87 on average) were 58% off, and 86% had the right sign. So rev-vdW-DF2 missed our pass mark (0.2 eV and 25%, with differences under 50% off and 85% right in sign). RPBE met it. Trends between faces are barely tested. No measured case had a halogen, a precursor or a large ligand, or was on Mo or a silicide.", "That check is of clean faces. Among spectators only two values were checked, water's binding among O on Ru and CO's barrier to burning among O on Rh (with 0.44 of a layer, against the measured 0.5), and the mean absolute error was 0.18 eV (20% of the mean size) in rev-vdW-DF2, 0.33 (37%) in r²SCAN+rVV10, 0.18 (21%) in optB88-vdW and 0.27 (30%) in RPBE. These are too few for a pass.", "A lower arrangement may exist. A fragment that is no step's reactant has seldom had such a start.", "Of 161 random states and tops on covered faces, a search twice as long from another seed found one lower by over 0.1 eV for 29 (18%), by 1.12 eV at most, and only a higher one for 25. It found one for 1 of the 2 that had none.", "In 14 random cases with no spin in the narrower cells, VASP's r²SCAN+rVV10 gave the saddles' heights over their two ends within 0.008 eV of this program's on average (1.0% of their mean size), and 0.04 eV at worst."], "outcome": "The top is a saddle that was converged on DFT's forces, with a negative curvature along its mode. DFT relaxations from its two sides gave the structures before and after it. Those could stop at 0.05 eV/Å, so either may be a shelf and no true minimum.", "top_above_the_reactants_eV": {"covered": {"rev-vdW-DF2": 1.01, "r²SCAN+rVV10": 0.84, "optB88-vdW": 1.03, "RPBE": 1.17, "range": "0.33 eV, 33% of their mean size (0.19 eV without RPBE)"}, "clean": {"rev-vdW-DF2": 0.28, "r²SCAN+rVV10": 0.32, "optB88-vdW": 0.3, "RPBE": 0.32}}, "top_above_the_products_eV": {"covered": {"rev-vdW-DF2": 0.58, "r²SCAN+rVV10": 0.71, "optB88-vdW": 0.54, "RPBE": 0.5, "range": "0.21 eV, 36% of their mean size (0.17 eV without RPBE)"}, "clean": {"rev-vdW-DF2": 0.02, "r²SCAN+rVV10": -0.01, "optB88-vdW": 0.01, "RPBE": 0.03}}, "reaction_energy_eV": {"covered": {"rev-vdW-DF2": 0.42, "r²SCAN+rVV10": 0.13, "optB88-vdW": 0.48, "RPBE": 0.66, "range": "0.53 eV, 125% of their mean size (0.35 eV without RPBE)", "signs": "agree"}, "clean": {"rev-vdW-DF2": 0.26, "r²SCAN+rVV10": 0.32, "optB88-vdW": 0.29, "RPBE": 0.29}}, "rise_of_the_top_from_the_clean_face_eV": {"rev-vdW-DF2": 0.78, "r²SCAN+rVV10": 0.89, "optB88-vdW": 0.81, "RPBE": 1.16, "range": "0.38 eV, 42% of their mean size (0.11 eV without RPBE)", "signs": "agree"}, "rates": {"about": "By transition-state theory, at kT/h over the highest in free energy of the top and the two sides, with no tunnelling, diffusion or count of equivalent paths. Where two fragments meet, a constant is per site, and is to be multiplied by both coverages. The adsorbate's atoms vibrate harmonically on a rigid slab, with imaginary modes and those under 50 cm⁻¹ raised to that, which understates the entropy of what is loosely bound. They leave out the layer's own vibrations and the entropy of its arrangements.", "°C": [200, 300, 400], "forward": {"rev-vdW-DF2_zero_point_change_to_the_top_eV": -0.07, "rev-vdW-DF2_prefactor_over_the_top_at_300_°C_per_s": "4.7e+12", "log10_rate_constant_per_s": {"rev-vdW-DF2": [2.6, 4.4, 5.7], "r²SCAN+rVV10": [4.4, 5.9, 6.9], "optB88-vdW": [2.4, 4.2, 5.5], "RPBE": [0.9, 3.0, 4.5], "range": [3.5, 2.9, 2.4], "range_without_RPBE": [2.0, 1.7, 1.4]}}, "backward": {"rev-vdW-DF2_zero_point_change_to_the_top_eV": 0.0, "rev-vdW-DF2_prefactor_over_the_top_at_300_°C_per_s": "1.5e+13", "log10_rate_constant_per_s": {"rev-vdW-DF2": [6.9, 8.0, 8.9], "r²SCAN+rVV10": [5.5, 6.9, 7.9], "optB88-vdW": [7.3, 8.4, 9.1], "RPBE": [7.7, 8.7, 9.4], "range": [2.2, 1.8, 1.5], "range_without_RPBE": [1.8, 1.5, 1.2]}}}, "in_rev-vdW-DF2": {"apart": {"H2O*": "O to 1 Ru", "F*": "F to 3 Ru", "HF*": "F to 1 Ru", "OH*": "O to 3 Ru"}, "along_the_path": {"before": {"eV_against_the_top_on_the_structures_mesh": -0.7, "parting_O1–H3_Å": 1.0, "forming_H3–F4_Å": 1.59, "bonded": "O to 1 Ru; F to 1 Ru"}, "top": {"eV_against_the_top_on_the_structures_mesh": 0.0, "parting_O1–H3_Å": 1.93, "forming_H3–F4_Å": 0.97, "bonded": "O to 1 Ru; F to 1 Ru"}, "after": {"eV_against_the_top_on_the_structures_mesh": -0.09, "parting_O1–H3_Å": 2.42, "forming_H3–F4_Å": 1.05, "bonded": "O to 1 Ru; F to 1 Ru"}}, "at_the_top": {"bonds_to_the_slab_Å": {"O1–Ru(s)": [1.9], "F4–Ru(s)": [2.19]}, "own_bonds_Å": {"O1–H2": 1.0, "H3–F4": 0.97}, "bader_charge_e": -0.23, "bader_charges_e": {"O1": -0.92, "H2": 0.62, "H3": 0.74, "F4": -0.67}, "work_function_eV": {"the_layer_alone": 7.5, "with_it": 7.5}, "wavenumbers_cm-1": "532i 192 206 238 267 349 481 583 924 968 3170 3259", "to_the_nearest_spectators_Å": ["H2–F(l) 1.74", "H3–F(l) 1.77", "F4–F(l) 2.51"], "structure_Å": "O1 0.00 0.00 1.87; H2 0.92 -0.07 2.25; H3 -1.75 -0.67 2.33; F4 -2.48 -0.06 2.12; Ru(s) 0.01 -0.06 -0.03; Ru(s) -2.69 -0.07 -0.06; F(l) 2.62 -0.09 1.87; F(l) -1.48 -2.37 1.89; F(l) -4.66 -1.22 1.68"}}, "notes": ["HF* is bound differently on the clean face (no bond to the slab), so the two faces' values are of unlike states."], "notes_on_the_results": {"doubts": ["In rev-vdW-DF2 1 of 6 starts of HF* didn't stay as they were. The lowest of those bonded to a spectator, or changed or pushed off one, 0.31 eV above the given state."]}, "run_times": ["a search for a fragment's layers with the learned potential PET-MAD (88 atoms): 1,569 s on 16 vCPUs (AMD EPYC).", "anneals by molecular dynamics, and relaxations with a learned potential, and not DFT (76 atoms): 120 s on one shared H100.", "relaxations with a learned potential, and not DFT (76 atoms): 2 s on one shared H100.", "rev-vdW-DF2 relaxation of a slab in our DFT code, 4 runs (76 atoms): 44 to 110 s each on 16 vCPUs (AMD EPYC).", "rev-vdW-DF2 single point on a slab in our DFT code, with a search for lower electronic states, 3 runs (76 to 80 atoms): 32 to 321 s each on 16 vCPUs (AMD EPYC, Intel Xeon).", "a search for a fragment's poses with the learned potential PET-MAD (67 atoms): 61 s on 16 vCPUs (AMD EPYC).", "a search for a step's saddles with the learned potential PET-MAD, 2 runs (68 to 80 atoms): 1,232 to 1,352 s each on 16 vCPUs (AMD EPYC, Intel Xeon).", "a search for a fragment's poses among spectators with the learned potential PET-MAD (79 atoms): 273 s on 16 vCPUs (AMD EPYC).", "rev-vdW-DF2 search for a saddle and its ends in our DFT code, with the learned potential PET-MAD choosing the steps (80 atoms): 549 s on 16 vCPUs (AMD EPYC).", "r²SCAN+rVV10 single point on a slab in our DFT code, with a search for lower electronic states, 2 runs (76 to 80 atoms): 122 to 151 s each on 16 vCPUs (AMD EPYC).", "optB88-vdW single point on a slab in our DFT code, with a search for lower electronic states, 2 runs (76 to 80 atoms): 39 to 46 s each on 16 vCPUs (AMD EPYC).", "RPBE single point on a slab in our DFT code, with a search for lower electronic states, 2 runs (76 to 80 atoms): 35 to 67 s each on 16 vCPUs (AMD EPYC, Intel Xeon).", "rev-vdW-DF2 force constants of an adsorbate by finite differences in our DFT code (80 atoms): 1,307 s on 16 vCPUs (Intel Xeon)."]}